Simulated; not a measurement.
{"material": "amorphous SiO₂/largely crystalline HfO₂ with an oxide layer of 75% Sn and 25% Ce", "family": "dipole layers between amorphous silica and largely crystalline hafnia", "design": {"dopant": "Sn", "codopant": "Ce", "share": 25}, "added_cations_1e14_per_cm2": {"Ce": 1.81, "Sn": 5.44}, "method": "Learned potentials made this structure. NEP89 quenched the two films, and PET-MAD relaxed them, and then, with every mass set to 25 u, melted the middle of the stack at 5000 K, held it at 3200 K for 4.5 ps, cooled it to 1400 K in 9 ps and then to 100 K, and relaxed it. r²SCAN at 500 eV (PAW, Γ point, dipole correction) then relaxed it for up to 12 steps, towards 0.12 eV/Å. Atoms tagged 0 stayed where the potentials put them, and those tagged 2 moved as one body. The undoped stacks' and crystalline oxides' values were calculated beforehand in the DFT code, with the same PAW files. A threshold shift is the vacuum step of a blank, which is the same stack with a layer of HfO₂, less this stack's.", "check_against_measurements": "This method missed its check: for six elements, differences between mean shifts were 0.32 V off, where 0.25 was allowed and predicting no change gives 0.44. That supports a large change's direction, and not its size. The other quantities are unchecked. No measured shift was compared for Ce. No measured shift was compared for Sn.", "limits": "There is no silicon channel, gate metal or fixed charge, and the layer was put at the interface by hand. The potentials have no explicit long-range electrostatics. PET-MAD's energies favour large dipoles more than r²SCAN's do, so it probably exaggerates differences between layers. The slab's free faces can set its gap. The melt's height is fixed by an assumed volume for each oxide, which the added thickness mostly repeats.", "note": "This is one small glass. Its step scatters from glass to glass by 0.6 to 1.2 V, depending on the layer, so only the mean of many is a prediction. A state's shares are as the DFT code divides it among the atoms, and another division would give other shares.", "zero_of_the_shifts": "The blank only adds HfO₂ to HfO₂, which should shift nothing, yet its vacuum step lies 0.26 ± 0.05 V from that of the stack with no layer, for an unknown cause. So the zero of these shifts is unsure by about that much, and those from the blank were mostly more negative than the measured ones. This layer's mean shift is negative from the blank and positive from the stack with no layer, so the calculation doesn't show which way it moves a threshold.", "threshold_shift_of_all_cells_V": {"mean": -0.17, "standard_error": 0.061, "cells": 120, "mean_from_the_stack_with_no_layer": 0.108}, "r2SCAN": {"vacuum_step_hafnia_less_silica_eV": -2.038, "slab_gap_eV": 0.531, "highest_filled_state_shares": {"O": 0.94, "Si": 0.05, "Hf": 0.0, "Sn": 0.0, "Ce": 0.01}, "lowest_empty_state_shares": {"O": 0.05, "Si": 0.0, "Hf": 0.0, "Sn": 0.0, "Ce": 0.95}, "threshold_shift_V": 0.655, "largest_force_left_eV_per_angstrom": 0.095, "dopants": {"Ce": {"effective_coordination_number": 5.03, "oxygen_bond_angstrom": 2.284, "share_of_its_oxygens_on_Si": 0.44, "share_of_its_oxygens_on_Hf": 0.44}, "Sn": {"effective_coordination_number": 5.21, "oxygen_bond_angstrom": 2.044, "share_of_its_oxygens_on_Si": 0.3, "share_of_its_oxygens_on_Hf": 0.63}}, "Si_O_Si_bridges": 43, "oxygens_on_one_Si": 11, "O_O_bonds": 0}, "structure_from_the_learned_potentials": {"cell_angstrom": [10.5, 10.5, 29.0], "elements": "O O O O O O O O Si O Si O O O Si O Si O O Si O Si O O Si Si Si O O O Si O O O Si O Si O O O Si O O O O O O O O Si Si Si Si O Si O O O O Si O O Si O Si O Si O O O Si Si Hf O O Hf Hf O O O O Hf O O O O O Hf O Hf O O O O Hf O O Hf O Hf O Hf O O O O O O Hf O O O O Hf Hf Hf O Hf O O Hf O O O Hf O Hf O O O Hf Hf O O Hf O Hf O O O Hf O Hf O O Sn Sn Ce O O Sn Sn O O O Sn O Ce O O O O O Sn O O O O", "tags": "001010101101101100101000000111100101010101101000101000101111001110101011212122221212212111121121211212122211222212112122112122122122112111121211111111111111111111111111", "positions_angstrom": [[5.346, 7.885, 5.345], [6.791, 5.822, 5.746], [6.582, 8.788, 9.405], [0.037, 2.566, 6.561], [4.309, 5.144, 10.6], [3.437, 4.273, 7.98], [0.42, 3.745, 11.977], [1.665, 0.792, 5.593], [4.01, 9.025, 11.035], [6.315, 0.981, 10.041], [1.586, 2.216, 6.355], [7.143, 5.019, 9.678], [0.319, 9.399, 10.571], [2.336, 8.826, 7.091], [7.172, 10.367, 9.283], [1.689, 3.544, 9.774], [7.77, 0.373, 6.194], [4.191, 5.452, 5.721], [5.871, 2.143, 14.733], [1.474, 7.513, 7.568], [5.074, 8.245, 11.981], [8.383, 5.905, 6.015], [7.542, 0.557, 7.789], [5.347, 9.317, 7.541], [9.937, 8.491, 5.805], [5.214, 8.133, 8.656], [2.143, 9.734, 5.73], [9.678, 9.622, 17.975], [1.146, 7.596, 16.459], [4.015, 8.124, 9.655], [9.878, 0.19, 10.906], [5.153, 6.782, 7.741], [8.458, 3.424, 7.88], [0.718, 9.71, 14.416], [2.932, 2.97, 8.795], [4.205, 0.051, 10.748], [5.375, 6.476, 6.144], [6.063, 8.638, 16.408], [8.534, 5.994, 7.64], [2.526, 8.634, 11.539], [9.028, 3.075, 6.382], [5.244, 10.086, 14.294], [9.76, 4.431, 9.744], [8.937, 9.77, 5.894], [6.247, 5.785, 12.075], [9.098, 7.178, 5.268], [3.725, 9.862, 5.289], [1.899, 6.135, 6.788], [8.547, 10.297, 10.13], [8.52, 4.809, 8.75], [5.243, 6.849, 12.79], [2.922, 4.879, 6.549], [5.168, 9.394, 5.913], [10.449, 7.977, 7.259], [5.13, 8.672, 15.076], [0.84, 8.941, 5.026], [3.788, 6.178, 13.157], [9.758, 0.34, 12.526], [0.93, 6.707, 11.493], [10.25, 0.467, 14.075], [6.382, 10.398, 5.48], [2.355, 1.893, 7.741], [1.258, 8.083, 10.681], [3.97, 2.325, 9.79], [4.795, 1.17, 14.05], [8.192, 1.866, 5.686], [5.04, 1.622, 10.865], [2.261, 3.598, 5.757], [1.539, 7.438, 9.181], [8.988, 4.465, 5.53], [0.194, 3.271, 10.433], [5.934, 4.712, 10.819], [4.089, 2.457, 23.549], [1.731, 9.326, 18.345], [2.8, 4.21, 23.919], [5.654, 7.79, 18.568], [1.424, 4.208, 22.449], [0.302, 9.459, 22.152], [8.081, 5.952, 21.958], [8.076, 9.454, 21.958], [1.779, 2.455, 18.487], [4.086, 9.457, 23.55], [7.032, 4.317, 20.363], [5.555, 5.958, 22.151], [5.24, 7.707, 23.97], [5.748, 7.399, 14.253], [2.828, 9.457, 21.966], [5.459, 4.295, 17.826], [1.681, 7.649, 20.248], [0.453, 0.744, 18.603], [6.995, 6.038, 18.09], [8.046, 7.706, 23.91], [3.546, 8.393, 15.489], [3.994, 4.176, 16.396], [1.423, 7.71, 22.451], [4.523, 9.528, 18.346], [2.795, 0.707, 23.921], [3.125, 9.472, 19.863], [7.227, 4.102, 16.416], [4.092, 5.957, 23.547], [9.472, 0.712, 20.058], [6.675, 4.208, 22.444], [6.963, 0.704, 20.279], [10.486, 7.71, 23.974], [5.242, 4.207, 23.972], [2.798, 7.71, 23.922], [1.693, 0.634, 20.269], [1.779, 4.226, 20.314], [9.334, 9.457, 23.542], [2.832, 5.961, 21.966], [0.304, 2.459, 22.153], [5.55, 9.459, 22.154], [4.279, 4.163, 19.588], [9.336, 2.458, 23.542], [5.766, 0.728, 18.594], [2.773, 2.402, 16.494], [5.238, 0.708, 23.974], [3.198, 2.46, 19.905], [8.044, 0.71, 23.907], [10.485, 0.708, 23.971], [0.522, 7.626, 18.49], [3.43, 1.373, 14.931], [8.047, 4.21, 23.92], [9.467, 7.692, 19.836], [6.668, 0.709, 22.442], [8.078, 2.466, 21.959], [8.451, 9.48, 19.915], [0.307, 5.96, 22.158], [10.489, 4.206, 23.973], [4.274, 0.76, 20.138], [1.421, 0.708, 22.449], [9.336, 5.956, 23.545], [5.912, 3.147, 11.133], [7.147, 0.833, 16.873], [6.67, 7.709, 22.441], [4.225, 7.704, 20.077], [3.14, 5.939, 19.815], [6.905, 7.62, 20.268], [1.72, 5.89, 18.337], [2.83, 2.455, 21.967], [8.234, 5.895, 19.832], [5.552, 2.459, 22.153], [8.238, 2.56, 19.824], [6.617, 2.659, 18.581], [9.913, 5.291, 15.169], [7.638, 2.24, 15.471], [10.434, 3.738, 13.978], [2.349, 5.736, 15.786], [8.568, 3.079, 13.998], [8.677, 7.708, 16.149], [8.436, 5.769, 16.392], [0.462, 4.127, 18.551], [4.446, 6.189, 18.065], [10.349, 1.683, 10.34], [9.664, 5.775, 18.053], [1.876, 9.407, 15.974], [1.764, 4.69, 14.01], [2.483, 5.26, 11.719], [7.1, 9.404, 18.458], [4.645, 1.571, 12.513], [1.53, 0.71, 16.741], [9.712, 2.441, 18.219], [4.248, 2.051, 17.88], [8.046, 9.521, 16.541], [1.325, 3.941, 16.572], [9.507, 4.229, 20.029], [0.52, 1.867, 14.382], [8.886, 0.354, 15.084]]}, "structure_after_r2SCAN": {"cell_angstrom": [10.5, 10.5, 29.0], "elements": "O O O O O O O O Si O Si O O O Si O Si O O Si O Si O O Si Si Si O O O Si O O O Si O Si O O O Si O O O O O O O O Si Si Si Si O Si O O O O Si O O Si O Si O Si O O O Si Si Hf O O Hf Hf O O O O Hf O O O O O Hf O Hf O O O O Hf O O Hf O Hf O Hf O O O O O O Hf O O O O Hf Hf Hf O Hf O O Hf O O O Hf O Hf O O O Hf Hf O O Hf O Hf O O O Hf O Hf O O Sn Sn Ce O O Sn Sn O O O Sn O Ce O O O O O Sn O O O O", "tags": "001010101101101100101000000111100101010101101000101000101111001110101011212122221212212111121121211212122211222212112122112122122122112111121211111111111111111111111111", "positions_angstrom": [[5.346, 7.885, 5.345], [6.791, 5.822, 5.746], [6.598, 8.779, 9.402], [0.037, 2.566, 6.561], [4.364, 5.204, 10.55], [3.437, 4.273, 7.98], [0.549, 3.896, 11.835], [1.665, 0.792, 5.593], [4.011, 9.022, 11.014], [6.316, 0.945, 10.016], [1.586, 2.216, 6.355], [7.144, 4.992, 9.644], [0.469, 9.531, 10.308], [2.336, 8.826, 7.091], [7.206, 10.349, 9.27], [1.709, 3.637, 9.688], [7.77, 0.373, 6.194], [4.191, 5.452, 5.721], [6.118, 2.324, 14.557], [1.474, 7.513, 7.568], [5.12, 8.31, 11.97], [8.383, 5.905, 6.015], [7.542, 0.557, 7.789], [5.347, 9.317, 7.541], [9.937, 8.491, 5.805], [5.214, 8.133, 8.656], [2.143, 9.734, 5.73], [10.38, 9.826, 17.674], [1.838, 7.858, 16.068], [4.032, 8.081, 9.67], [9.992, 0.27, 10.751], [5.153, 6.782, 7.741], [8.458, 3.424, 7.88], [1.37, 9.882, 14.097], [2.932, 2.97, 8.795], [4.139, 0.044, 10.693], [5.375, 6.476, 6.144], [6.766, 8.657, 16.164], [8.534, 5.994, 7.64], [2.542, 8.533, 11.518], [9.028, 3.075, 6.382], [6.046, 10.158, 14.12], [9.784, 4.515, 9.711], [8.937, 9.77, 5.894], [6.319, 5.772, 11.994], [9.098, 7.178, 5.268], [3.725, 9.862, 5.289], [1.899, 6.135, 6.788], [8.589, 10.323, 10.136], [8.52, 4.809, 8.75], [5.424, 6.903, 12.727], [2.922, 4.879, 6.549], [5.168, 9.394, 5.913], [10.449, 7.977, 7.259], [5.788, 8.741, 14.876], [0.84, 8.941, 5.026], [3.967, 6.322, 13.215], [10.098, 0.366, 12.362], [0.788, 6.829, 11.46], [10.794, 0.561, 13.82], [6.382, 10.398, 5.48], [2.355, 1.893, 7.741], [1.235, 8.145, 10.607], [3.94, 2.327, 9.818], [5.263, 1.094, 13.95], [8.192, 1.866, 5.686], [5.051, 1.592, 10.815], [2.261, 3.598, 5.757], [1.581, 7.379, 9.18], [8.988, 4.465, 5.53], [0.235, 3.358, 10.345], [5.961, 4.697, 10.769], [4.847, 2.702, 23.194], [2.488, 9.58, 17.92], [3.558, 4.455, 23.564], [6.369, 8.0, 18.238], [2.181, 4.454, 22.094], [1.059, 9.705, 21.797], [8.839, 6.198, 21.603], [8.833, 9.699, 21.603], [2.466, 2.724, 18.124], [4.843, 9.702, 23.194], [7.777, 4.553, 20.015], [6.312, 6.203, 21.796], [5.997, 7.952, 23.615], [6.228, 7.407, 14.054], [3.585, 9.703, 21.611], [5.99, 4.449, 17.438], [2.409, 7.922, 19.861], [1.1, 0.998, 18.28], [7.736, 6.318, 17.773], [8.803, 7.951, 23.555], [4.208, 8.576, 15.262], [4.475, 4.41, 16.028], [2.18, 7.955, 22.096], [5.246, 9.771, 18.01], [3.552, 0.953, 23.566], [3.834, 9.704, 19.489], [7.647, 4.382, 16.039], [4.849, 6.202, 23.192], [10.161, 0.941, 19.739], [7.432, 4.454, 22.089], [7.676, 0.948, 19.931], [11.244, 7.955, 23.619], [5.999, 4.453, 23.616], [3.555, 7.955, 23.567], [2.409, 0.884, 19.902], [2.49, 4.467, 19.959], [10.092, 9.702, 23.187], [3.589, 6.206, 21.61], [1.061, 2.705, 21.798], [6.308, 9.705, 21.799], [4.978, 4.392, 19.292], [10.094, 2.704, 23.187], [6.45, 0.967, 18.29], [3.345, 2.614, 16.199], [5.995, 0.954, 23.618], [3.883, 2.708, 19.564], [8.802, 0.955, 23.552], [11.242, 0.954, 23.616], [1.24, 7.882, 18.093], [3.946, 1.012, 14.955], [8.805, 4.456, 23.564], [10.208, 7.912, 19.481], [7.425, 0.954, 22.086], [8.836, 2.712, 21.604], [9.171, 9.686, 19.569], [1.064, 6.206, 21.803], [11.246, 4.452, 23.618], [4.97, 1.018, 19.786], [2.178, 0.954, 22.094], [10.093, 6.202, 23.19], [5.888, 3.144, 11.1], [7.631, 0.977, 16.481], [7.428, 7.954, 22.086], [4.936, 7.937, 19.723], [3.842, 6.178, 19.45], [7.651, 7.882, 19.929], [2.412, 6.118, 17.966], [3.587, 2.7, 21.612], [8.981, 6.14, 19.486], [6.309, 2.705, 21.798], [8.93, 2.81, 19.473], [7.316, 2.887, 18.212], [10.304, 5.43, 14.83], [7.943, 2.481, 15.205], [10.817, 3.806, 13.821], [2.889, 5.998, 15.297], [8.97, 3.088, 13.724], [9.368, 7.943, 15.756], [8.967, 6.049, 16.096], [1.139, 4.392, 18.158], [5.176, 6.366, 17.75], [10.365, 1.787, 10.201], [10.348, 6.021, 17.664], [2.616, 9.767, 15.613], [2.118, 4.777, 13.658], [2.49, 5.492, 11.515], [7.808, 9.65, 18.119], [4.835, 1.435, 12.473], [1.968, 1.015, 16.408], [10.374, 2.686, 17.899], [4.921, 2.37, 17.536], [8.717, 9.715, 16.23], [1.853, 4.116, 16.172], [10.243, 4.486, 19.665], [1.062, 1.988, 14.003], [9.527, 0.482, 14.892]]}, "run_times": ["melt and quench of 2 cells with the learned potential PET-MAD, 64 runs (168 atoms): 2,030 to 7,468 s each on 4 vCPUs (AMD EPYC, Intel Xeon).", "r²SCAN relaxation, 128 runs (168 atoms): 374 to 7,427 s each on 16 vCPUs (AMD EPYC, Intel Xeon).", "HSE06 single point, 3 runs (168 atoms): 549 to 1,929 s each on 16 vCPUs (AMD EPYC, Intel Xeon)."]}